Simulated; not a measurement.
{"formula": "Ir8PdZnB6", "space_group": "Pmmm", "property": "electric field gradients and quadrupole couplings", "method": {"name": "r²SCAN", "program": "dft", "known_error": "In our tests on 74 crystals, 83 quadrupole couplings of various elements lay typically 10% from the measured ones, and within 25% four times in five, though small ones can be far off."}, "notes": ["Spin–orbit coupling is left out, which can move the gradients at and beside Ir. In our tests it moved some heavy elements' by next to nothing, and Bi's in Bi₂Se₃ by over half."], "caution": "Some of these results are doubtful; see the notes after them.", "structure": {"cell": {"a": 2.789, "b": 2.824, "c": 23.534}, "sites": [["Ir", "2q", 0, 0, 0.3053], ["Ir", "2r", 0, 0.5, 0.4169], ["Ir", "2s", 0.5, 0, 0.1957], ["Ir", "2t", 0.5, 0.5, 0.0876], ["Pd", "1a", 0, 0, 0], ["Zn", "1d", 0.5, 0, 0.5], ["B", "2q", 0, 0, 0.1264], ["B", "2s", 0.5, 0, 0.3794], ["B", "2t", 0.5, 0.5, 0.2624]], "relaxed_in": "r²SCAN", "starting_structure": "a calculated one, made by putting other elements into a structure from the Materials Project or the Crystallography Open Database and relaxing it with the learned potential PET-OMat"}, "values": {"sites": null}, "ground_state": {"method": "r²SCAN", "program": "dft", "energy_above_hull_meV_per_atom": 49, "magnetic_order": "none"}, "notes_on_the_results": {"notes": ["The gradients are for atoms at rest. Vzz is the tensor's principal value of largest size, in 10²¹ V/m², and η its asymmetry. C_Q is the size of eQVzz/h, for ¹⁹¹Ir, which has spin 3/2 and Q = +816 mb (Stone, IAEA, INDC(NDS)-0833, 2021). A site's number counts its element's sites in the structure's order. None is given as a value, since a gradient at Ir didn't settle.", "The gradient at Ir1 didn't settle, since its Vzz of about +0.80 changes by 0.22 on a coarser mesh of k-points.", "At Ir2, Vzz = +15.1 along c and η = 0.47, so ¹⁹¹Ir has C_Q = 298 MHz and its NQR line at 154 MHz.", "At Ir3, Vzz = −2.25 along a and η = 0.64, so ¹⁹¹Ir has C_Q = 44.3 MHz and its NQR line at 23.6 MHz. A coarser mesh of k-points changes it by 17%.", "At Ir4, Vzz = −10.1 along a and η = 0.81, so ¹⁹¹Ir has C_Q = 200 MHz and its NQR line at 110 MHz.", "By Löwdin's projections, Ir2's d orbitals hold 8.01 electrons, and dxy + dx²−y² − (dxz + dyz)/2 − dz² is −0.36, with z along the axis of Vzz; Ir3's d orbitals hold 7.84 electrons, and dxy + dx²−y² − (dxz + dyz)/2 − dz² is −0.10, with z along the axis of Vzz; Ir4's d orbitals hold 7.85 electrons, and dxy + dx²−y² − (dxz + dyz)/2 − dz² is +0.11, with z along the axis of Vzz. These counts move charge from anions to cations, so they compare only between sites with like neighbours, and to about 0.03 electron. A positive imbalance makes Vzz more positive, but uneven p orbitals, which aren't counted, often outweigh it.", "Vzz at other sites: Pd +1.71, Zn −2.47, B1 +0.42, B2 −0.26, B3 +0.97.", "At another element's site that isn't called unsure, a coarser mesh of k-points may change the gradient by up to a quarter, or by 0.04 × 10²¹ V/m² where it is small."]}, "run_times": {"this_property": ["r²SCAN single point with electric field gradients, 2 runs (16 atoms, 800 eV cutoff): 69 s (540 k-points) and 2.0 min (1,020 k-points) on 16 vCPUs (AMD EPYC).", "r²SCAN single point (16 atoms, 540 k-points): 19 s on 16 vCPUs (AMD EPYC).", "Together these used 56 vCPU-minutes."]}}